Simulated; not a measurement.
{"formula": "BaBiO3", "space_group": "Fm-3m", "property": "electron–phonon coupling and superconductivity", "method": {"name": "An attempt at harmonic phonons and their coupling to the electrons by linear response in r²SCAN, without spin–orbit coupling", "program": "dft", "known_error": "In our tests, several metals that have been made had an imaginary phonon in PBEsol, and of the 48 that didn't, three had one in r²SCAN."}, "caution": "The crystal's structure or ground state is in some doubt; see the notes after the results.", "structure": {"cell": {"a": 8.742}, "sites": [["Ba", "8c", 0.25, 0.25, 0.25], ["Bi", "4a", 0, 0, 0], ["Bi", "4b", 0.5, 0.5, 0.5], ["O", "24e", 0.2418, 0, 0]], "relaxed_in": "r²SCAN", "starting_structure": "a calculated one from the Materials Project"}, "values": {"electron_phonon_coupling_lambda": null, "superconducting_temperature_K": null}, "ground_state": {"method": "r²SCAN", "program": "dft", "energy_above_hull_meV_per_atom": 21, "magnetic_order": "none"}, "notes_on_the_results": {"notes": ["No value is given. In r²SCAN it has an imaginary harmonic phonon, of 16.1i meV at Γ. The crystal may distort, or be held by its atoms' own motion, or the functional may be wrong. Over the three modes of that frequency, O has 100% of the atoms' mean square displacement. Of the mean square motion between O and its nearest neighbours (Bi), nearly all is across the bonds. The run stops at the first phonon past about 2.5i meV, so any that it hadn't reached may be more strongly imaginary. Spin–orbit coupling is left out, which may matter with Bi.", "The remaining notes are on the crystal's structure and ground state.", "The crystal lies 21 meV per atom above another structure of this formula, a measured one (COD 2100570) in space group C2/m.", "The ground state's bands, in r²SCAN, touch or overlap only slightly, and that functional can close a real gap."]}, "run_times": {"this_property": ["r²SCAN single point (10 atoms, 4×4×4 k-mesh): 6 s on 4 vCPUs (AMD EPYC).", "r²SCAN relaxation (10 atoms, 6×6×6 k-mesh, 4 steps): 12 s on 4 vCPUs (AMD EPYC).", "r²SCAN relaxation (10 atoms, 8×8×8 k-mesh, 4 steps): 8 s on 16 vCPUs (AMD EPYC).", "r²SCAN DFPT electron–phonon coupling with its ground state, Boltzmann resistivity and Eliashberg equations, stopped early after an imaginary phonon (10 atoms, 6×6×6 k-mesh, 2×2×2 q-mesh): 5.6 min on 16 vCPUs (AMD EPYC).", "Together these used 93 vCPU-minutes."]}}